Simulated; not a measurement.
{"formula": "Cs2SrP2O6", "space_group": "R-3m", "property": "refractive index and optical absorption", "method": {"name": "r²SCAN by independent particles, moved to HSE06's gap, without excitons, local fields, phonons or spin–orbit coupling", "program": "dft", "known_error": "In our tests on 54 crystals with direct gaps over 1.2 eV, it missed the refractive index measured below the gap by 3% on average, while Abbe numbers were about a quarter too high, and absorption near the edge was often only half the measured."}, "notes": ["The onsets share the error of HSE06's gap. In our tests on 19 crystals other than halides to which it gave over 6 eV, HSE06 missed the measured gap, mostly an edge of absorption, by 0.65 eV on average, and was usually too narrow.", "The remaining notes are on the crystal's structure and ground state.", "The gap in r²SCAN is typically 20 to 30% too narrow, by our tests."], "values": {"refractive_index_at_long_wavelengths": 1.7, "electronic_permittivity": 2.88, "refractive_index_at_589_nm": 1.72, "refractive_index_at_589_nm_by_polarisation": {"across c": 1.72, "along c": 1.71}, "birefringence_at_long_wavelengths": 0.011, "birefringence_at_589_nm": 0.01, "abbe_number": 57, "onset_of_direct_absorption_at_1_per_μm_eV": 7.04, "onset_above_band_gap_eV": 0.67, "onset_of_direct_absorption_at_10_per_μm_eV": 7.23, "direct_absorption_at_589_nm_per_μm": 0, "efficiency_of_an_ideal_solar_cell_0.5_μm_thick_by_direct_absorption_percent": 0.0}, "structure": {"cell": {"a": 6.184, "c": 17.592}, "sites": [["Cs", "6c", 0, 0, 0.2292], ["Sr", "3a", 0, 0, 0], ["P", "6c", 0, 0, 0.4373], ["O", "18h", 0.1375, 0.8625, 0.5877]], "relaxed_in": "r²SCAN", "starting_structure": "a calculated one from the Alexandria database"}, "ground_state": {"method": "r²SCAN", "program": "dft", "energy_above_hull_meV_per_atom": 0, "magnetic_order": "none"}, "notes_on_the_results": {"notes": ["Every transition is moved up by 0.81 eV, which makes the least direct gap 6.92 eV, as in HSE06. The band gap in HSE06 is 6.37 eV, and without phonons nothing is absorbed between the two.", "The transition across r²SCAN's least direct gap, at Γ, is forbidden or nearly so: its Kane energy 2|p|²/m is under 0.01 eV. The first transition at that point whose mean Kane energy is 1 eV or more lies 0.60 eV higher.", "Some polarisation reaches 1 per μm at 6.97 eV, and at 7.14 eV all of them do, a spread of 0.16 eV. By axis, it is first reached at 7.14 eV across c and 6.97 eV along c.", "Up to 14 eV, the mean ε₂, smoothed by 0.1 eV, has peaks of 3.3 at 8.7 eV, 3.2 at 9.7 eV and 2.3 at 11.8 eV."]}, "run_times": {"this_property": ["HSE06 single point with band energies (11 atoms, 3×3×3 k-mesh, bands at 3 k-points): 7 s on 16 vCPUs (AMD EPYC).", "r²SCAN single point with independent-particle optics (11 atoms, 108 k-points, 84 bands, k·p interpolation between the k-points): 42 s on 4 vCPUs (Intel Xeon).", "r²SCAN single point with independent-particle optics (11 atoms, 108 k-points, 1 k-point for the optics, 32 empty bands): 15 s on 4 vCPUs (Intel Xeon).", "Together these used 5.7 vCPU-minutes."]}}